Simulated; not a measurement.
{"title": "HBr turning NH₂ into NH₃, on bare TiN(100) (after 2 HBr)", "sort": "an anion's removal by an acid", "process": "chemical etching, by neutral molecules or atoms in a vacuum, with no ions, light or solvent", "equation": "*Ti + *NH₂ + HBr(g) → *Ti–Br + NH₃(g)", "notation": "A star marks an atom that is bound to the rest of the solid, a dot a dangling bond, and (g) one molecule or atom in the gas. A cation is written with every halogen that touches it, shared ones included, and without its other anions, so that isn't its valence.", "surface": "bare TiN(100). The surface had already been through *Ti + *N + HBr(g) → *Ti–Br + *N–H. Then came *Ti + *NH + HBr(g) → *Ti–Br + *NH–H. Each earlier step gave the lowest such product that a search found, whatever its barrier.", "molecules": ["HBr, hydrogen bromide"], "series": [{"series": "A molecule parts over two of the surface's atoms (the etchant: HBr; the proton's relay: none; the earlier steps: 2 × HBr on one anion; the atoms to which its halves are drawn: a cation and NH₂)", "what_changes": "the surface and its site", "here": "bare TiN(100); Ti and NH₂"}, {"series": "A molecule parts over two of the surface's atoms (the etchant: HX; the proton's relay: none; the surface: bare TiN(100); the earlier steps: 2 × HX on one N; the atoms to which its halves are drawn: Ti and NH₂)", "what_changes": "the halogen X", "here": "Br"}], "method": {"slab": "The slab was cut from the bulk crystal, with 4 atomic layers. The lowest 2 are held at the bulk's places. For this record DFT relaxed all but the 52 held atoms of the slab's 108 (Ti₅₂N₅₂H₂Br₂), in a periodic cell of 10.77 by 10.77 Å at 90° (1.16 nm²) that is 25 Å high.", "dft": "Plane-wave PAW DFT, with a cutoff of 510 eV (around which the plane waves fade out), a 3×3 mesh of k-points centred on Γ, Gaussian smearing of 0.2 eV and a dipole correction. Each gas is one molecule in a box, at the same cutoff. Structures were converged on r²SCAN+rVV10's own forces, to 0.03 eV/Å unless a doubt says otherwise, by our optimiser, in which a learned potential only chooses the next point. Each energy is then a single point with a search for lower electronic states, magnetic ones included. The values in rev-vdW-DF2 and RPBE are such single points on r²SCAN+rVV10's structures, and not those methods' own minima or saddles. RPBE has no dispersion term, so can put a state that dispersion binds, as it does a large adsorbed molecule, far too high.", "search": "Paths were searched with the potential PET-MAD (PET-MAD-S 1.6, learned from r²SCAN without spin), with D3(BJ) added. From 6 choices of reacting atoms it relaxed 105 poses with the bonds half made, tried to climb from 11 of them to saddles, and drove the bonds from 26 other starts, and found 2 paths, repeats included. The choices were of these sorts: over two bonded atoms; over two atoms that aren't bonded. 2 of the lowest paths were then tried in DFT. The record gives one that runs downhill from the gas if there is one, and otherwise the lowest, preferring those without side reactions. Each saddle has a negative curvature in DFT, and was followed down on both sides. A lower path, or another reaction altogether, may exist. Any barrier between the gas and the path's start wasn't searched for in DFT. Beside those counts, a second search from 29 new starts, with another learned potential, offered DFT no further path. The lowest product was also sought by a second search, from new starts.", "zero_point_terms": "They are harmonic, from the vibrations of 18 atoms at and around the reacting bonds, with all the others held.", "warnings": "The optimiser's points go through the program's interface for dynamics, which can warn of a trajectory's energy whenever the search jumps to an unrelated structure. A real change of electronic state at a given structure shows against its single point, and is then listed as a doubt."}, "known_errors": ["This sort of step hasn't been checked against measurements. Where 17 saddles from the same search were set against experiments, mostly for small molecules on silicon and metals, r²SCAN+rVV10's energy from the gas was off by 0.38 eV on average (70% of their mean size), and too low in 16. In a related check of 14 measured bonds of H, O, Cl and I atoms to metals, r²SCAN+rVV10 overbound by a mean 12% (28% in the four with a halogen), where RPBE erred by 5%.", "In a random 44 steps with a whole barrier, a harder search from another seed moved that by a mean 0.04 eV (3%), and lowered no highest saddle by over 0.05 eV, but in two it found only a barrier 0.3 or 0.5 eV (5 or 48%) higher. Of eight with a partial or stray path, it lowered one by 1.05 eV (75% of those barriers' mean). Of 11 with no barrier, it gave a saddle in one. ", "Energies are electronic ones, extrapolated to no smearing, with no zero-point, thermal or entropy terms and no spin–orbit coupling. They hold for this slab and coverage, and the slab's size wasn't varied for this case.", "A surface that earlier steps prepared may not be in its lowest form. ", "In tests on other adsorbates, a slab of six layers bound them less strongly than this one, by a mean 0.09 eV in r²SCAN+rVV10 (1 to 11%)."], "doubts": ["Some of these results are doubtful; see the notes after them."], "reacting_bonds": {"mechanism_searched": "The molecule's Br goes to Ti. Its H goes to NH₂, which leaves as NH₃.", "site_and_mechanism": "over two atoms that aren't bonded", "bonds_to_form": ["Ti79–Br109", "N92–H110"], "bonds_to_break": ["Br109–H110"], "bonds_free_to_break_or_stay": ["N92–Ti80", "N92–Ti84"]}, "outcome": "One saddle was found on the path. The step's largest rise is from the path's end to the products apart. Once what leaves is taken away, Br107 moves by 1.2 Å and bonds to Ti79 and Ti80. No path with both motions was calculated, and one may rise higher.", "values": [{"quantity": "barrier", "definition": "The energy of the saddle less that of the path's start.", "eV": {"r²SCAN+rVV10": 0.49, "rev-vdW-DF2": 0.48, "RPBE": 0.49}, "agreement": "The slab's 2 methods with dispersion span 0.01 eV, or 2% of r²SCAN+rVV10's value.", "zero_point_term_to_add_eV": {"r²SCAN+rVV10": 0.01}}, {"quantity": "saddle's energy from the gas", "definition": "The energy of the saddle less that of the reactants apart. It's negative where the saddle lies below the gas's level.", "eV": {"r²SCAN+rVV10": -0.44, "rev-vdW-DF2": -0.36, "RPBE": 0.26}, "agreement": "The slab's 2 methods with dispersion agree on the sign, and span 0.08 eV, or 18% of r²SCAN+rVV10's value. RPBE, without dispersion, has the opposite sign to r²SCAN+rVV10.", "zero_point_term_to_add_eV": {"r²SCAN+rVV10": 0.01}}, {"quantity": "reverse barrier", "definition": "The energy of the saddle less that of the path's end.", "eV": {"r²SCAN+rVV10": 1.98, "rev-vdW-DF2": 1.86, "RPBE": 1.86}, "agreement": "The slab's 2 methods with dispersion span 0.12 eV, or 6% of r²SCAN+rVV10's value.", "zero_point_term_to_add_eV": {"r²SCAN+rVV10": -0.19}}, {"quantity": "largest rise", "definition": "Each method's own largest rise from one state to a later one, between the reactants and the products, among the states that it calculated. In r²SCAN+rVV10 it's from the path's end to the products apart.", "eV": {"r²SCAN+rVV10": 1.07, "rev-vdW-DF2": 0.92, "RPBE": 0.49}, "agreement": "The slab's 2 methods with dispersion span 0.15 eV, or 14% of r²SCAN+rVV10's value.", "zero_point_term_to_add_eV": {"r²SCAN+rVV10": -0.13}}, {"quantity": "reaction energy", "definition": "The energy of the products apart less that of the reactants apart. It's negative where the step releases energy. The surface after was relaxed from this path's end, and may not be in its lowest form.", "eV": {"r²SCAN+rVV10": -1.35, "rev-vdW-DF2": -1.29, "RPBE": -1.23}, "agreement": "The slab's 2 methods with dispersion agree on the sign, and span 0.06 eV, or 4% of r²SCAN+rVV10's value. RPBE, without dispersion, has the same sign as r²SCAN+rVV10.", "zero_point_term_to_add_eV": {"r²SCAN+rVV10": 0.07}}, {"quantity": "reaction energy to the lowest product found", "definition": "The same equation's energy, to the lowest product of a separate search over sites and conformers, which a learned potential proposed and DFT relaxed. No path to that product was calculated. This case's series take this value. Its route or site: over two atoms that aren't bonded. In it Ti79 is bonded to N101, N66, N102, N104 and Br109; Ti80 is bonded to N94, N67, N102, N93 and Br109; Ti84 is bonded to N97, N71, N96, N93 and Br109; Br109 is bonded to Ti84, Ti80, Ti79 and Ti83. The lowest product also has Ti87–Br107 formed, and Ti83–Br107 parted, which its energy includes.", "eV": {"r²SCAN+rVV10": -1.39, "rev-vdW-DF2": -1.33, "RPBE": -1.3}, "agreement": "The slab's 2 methods with dispersion agree on the sign, and span 0.06 eV, or 4% of r²SCAN+rVV10's value. RPBE, without dispersion, has the same sign as r²SCAN+rVV10."}, {"quantity": "reaction energy before anything leaves", "definition": "The energy of the path's end less that of the reactants apart.", "eV": {"r²SCAN+rVV10": -2.42, "rev-vdW-DF2": -2.21, "RPBE": -1.6}, "agreement": "The slab's 2 methods with dispersion agree on the sign, and span 0.21 eV, or 9% of r²SCAN+rVV10's value. RPBE, without dispersion, has the same sign as r²SCAN+rVV10.", "zero_point_term_to_add_eV": {"r²SCAN+rVV10": 0.2}}, {"quantity": "desorption energy of what leaves", "definition": "The energy of the products apart less that of the path's end. It includes the surface's relaxation afterwards, and no barrier to it was searched for.", "eV": {"r²SCAN+rVV10": 1.07, "rev-vdW-DF2": 0.92, "RPBE": 0.37}, "agreement": "The slab's 2 methods with dispersion agree on the sign, and span 0.15 eV, or 14% of r²SCAN+rVV10's value. RPBE, without dispersion, has the same sign as r²SCAN+rVV10.", "zero_point_term_to_add_eV": {"r²SCAN+rVV10": -0.13}}], "rate_constants": {"about": "log₁₀ of rates in s⁻¹ over one saddle at one site, by harmonic transition-state theory. Each takes its method's energies, and r²SCAN+rVV10's quantum vibrations of the atoms that the zero-point terms cover, with those under 50 cm⁻¹ raised to that. The spread is that of the methods with dispersion. It isn't the whole error, since tunnelling, other paths, anharmonic motion and the other atoms' entropy are left out. None is given where a barrier is too low for the theory, or from a molecule that the method binds by under 3kT. They haven't been checked against measurements, and aren't rates of growth or etching.", "tables": [{"of": "From the gas over the saddle. It's for a free site and an ideal gas at 1 Torr, and holds while adsorbed molecules mostly desorb again. None is given where they would mostly fill the site.", "rates": [{"celsius": 600, "log10_per_second": {"r²SCAN+rVV10": null, "rev-vdW-DF2": 4.5, "RPBE": 1.0}}]}, {"of": "From the path's start over the saddle. The molecule can desorb instead, so this doesn't rank gases by how readily they react. Another stretch of the step rises by more than this barrier, so the whole step can be slower.", "rates": [{"celsius": 25, "log10_per_second": {"r²SCAN+rVV10": 4.3, "rev-vdW-DF2": 4.4, "RPBE": 4.3}, "spread_in_decades": 0.1}, {"celsius": 250, "log10_per_second": {"r²SCAN+rVV10": 8.0, "rev-vdW-DF2": 8.1, "RPBE": 8.0}, "spread_in_decades": 0.1}, {"celsius": 600, "log10_per_second": {"r²SCAN+rVV10": 10.0, "rev-vdW-DF2": 10.0, "RPBE": null}, "spread_in_decades": 0.0}]}, {"of": "Backwards from the path's end over the saddle. The molecule can desorb instead, so this doesn't rank gases by how readily they react.", "rates": [{"celsius": 25, "log10_per_second": {"r²SCAN+rVV10": -18.0, "rev-vdW-DF2": -15.9, "RPBE": -16.0}, "spread_in_decades": 2.1}, {"celsius": 250, "log10_per_second": {"r²SCAN+rVV10": -4.9, "rev-vdW-DF2": -3.7, "RPBE": -3.7}, "spread_in_decades": 1.2}, {"celsius": 600, "log10_per_second": {"r²SCAN+rVV10": 2.2, "rev-vdW-DF2": 2.9, "RPBE": 2.8}, "spread_in_decades": 0.7}]}]}, "states": {"about": "All of these are r²SCAN+rVV10's, unless a key names another method. An atom's number is its place in the cell, and a bonded neighbour is any atom within about 1.3 times the sum of the covalent radii, which at a saddle can be a mere contact. Energies count from the surface before the step, with any arriving gas far away. An imaginary wavenumber is from DFT's curvature along a direction that the optimiser's model gave, so its size is a lower limit. Stiff vibrations are the harmonic ones above 1300 cm⁻¹, of the atoms around the reacting bonds alone. Where a molecule has no bound empty level, its LUMO is a state of its box. A d band's centre is taken from 10 eV below the Fermi level to 5 eV above. The dipole is the whole cell's, and is positive where its positive end is on top.", "in_order": [{"state": "the surface before the step", "is": "a minimum", "lengths_Å": {"N92–Ti80": 2.14, "N92–Ti84": 2.15}, "stiff_vibrations_per_cm": [1548, 3383, 3464], "bonded_neighbours_Å": {"Ti79": "N101 1.98, N66 1.99, N102 2.08, N104 2.09", "Ti80": "N94 2.04, N67 2.09, N102 2.11, N92 2.14, N93 2.17", "Ti84": "N97 2.04, N71 2.09, N96 2.12, N93 2.15, N92 2.15", "N92": "H106 1.02, H108 1.02, Ti80 2.14, Ti84 2.15"}, "bader_charges_e": {"Ti79": 1.7, "Ti80": 1.81, "Ti84": 1.81, "N92": -1.36}, "work_function_eV": 4.45, "d_band_centres_from_the_fermi_level_eV": {"Ti79": 0.62, "Ti80": 0.74, "Ti84": 0.7}, "dipole_e_Å": -1.22}, {"state": "the arriving gas", "is": "a molecule of HBr", "lengths_Å": {"Br109–H110": 1.42}, "stiff_vibrations_per_cm": [2637], "bonded_neighbours_Å": {"Br109": "H110 1.42", "H110": "Br109 1.42"}, "bader_charges_e": {"Br109": -0.13, "H110": 0.13}, "homo_lumo_gap_eV": {"r²SCAN+rVV10": 6.8}}, {"state": "the path's start", "is": "a minimum", "energy_eV": -0.93, "lengths_Å": {"Ti79–Br109": 2.78, "N92–H110": 3.58, "Br109–H110": 1.64, "N92–Ti80": 2.15, "N92–Ti84": 2.14}, "stiff_vibrations_per_cm": [1553, 3398, 3477], "bonded_neighbours_Å": {"Ti79": "N101 1.96, N102 2.08, N66 2.09, N104 2.11, Br109 2.78", "Ti80": "N94 2.04, N67 2.08, N102 2.13, N92 2.15, N93 2.15", "Ti84": "N97 2.03, N71 2.08, N96 2.11, N92 2.14, N93 2.16", "N92": "H106 1.02, H108 1.02, Ti84 2.14, Ti80 2.15", "Br109": "H110 1.64, Ti79 2.78", "H110": "Br109 1.64, Br105 1.81"}, "bader_charges_e": {"Ti79": 1.74, "Ti80": 1.8, "Ti84": 1.81, "N92": -1.36, "Br109": -0.45, "H110": 0.28, "sum over the atoms from the gas": -0.17}, "work_function_eV": 4.38, "dipole_e_Å": -1.18, "other_bonds_since_the_reactants": "Br105–H110 formed"}, {"state": "the saddle", "is": "a saddle", "energy_eV": -0.44, "lengths_Å": {"Ti79–Br109": 2.8, "N92–H110": 1.82, "Br109–H110": 1.5, "N92–Ti80": 2.22, "N92–Ti84": 2.24}, "angles_deg": {"H110–Br109–Ti79": 77, "Br109–H110–N92": 157, "Ti80–N92–H110": 89, "Ti84–N92–H110": 153}, "imaginary_wavenumber_per_cm": 173, "stiff_vibrations_per_cm": [1541, 1760, 3286, 3429], "bonded_neighbours_Å": {"Ti79": "N101 1.96, N66 2.06, N102 2.10, N104 2.10, Br109 2.80", "Ti80": "N94 2.04, N67 2.07, N102 2.12, N93 2.14, N92 2.22", "Ti84": "N97 2.03, N71 2.07, N93 2.13, N96 2.13, N92 2.24", "N92": "H108 1.02, H106 1.03, Ti80 2.22, Ti84 2.24", "Br109": "H110 1.50, Ti79 2.80", "H110": "Br109 1.50"}, "bader_charges_e": {"Ti79": 1.72, "Ti80": 1.78, "Ti84": 1.78, "N92": -1.37, "Br109": -0.3, "H110": 0.26}, "work_function_eV": 4.39, "dipole_e_Å": -1.19}, {"state": "the path's end", "is": "a minimum", "energy_eV": -2.42, "lengths_Å": {"Ti79–Br109": 2.54, "N92–H110": 1.02, "Br109–H110": 3.87, "N92–Ti80": 2.2, "N92–Ti84": 3.96}, "stiff_vibrations_per_cm": [1607, 1636, 3328, 3399, 3550], "bonded_neighbours_Å": {"Ti79": "N101 1.96, N104 2.10, N102 2.12, N66 2.19, Br109 2.54", "Ti80": "N94 1.96, N102 2.11, N93 2.11, N67 2.14, N92 2.20", "Ti84": "N97 1.99, N71 2.06, N96 2.13, N93 2.13, Br107 2.67", "N92": "H108 1.01, H110 1.02, H106 1.02, Ti80 2.20", "Br109": "Ti79 2.54", "H110": "N92 1.02"}, "bader_charges_e": {"Ti79": 1.78, "Ti80": 1.8, "Ti84": 1.73, "N92": -1.19, "Br109": -0.66, "H110": 0.42}, "work_function_eV": 4.4, "dipole_e_Å": -1.2, "other_bonds_since_the_reactants": "Ti84–Br107 formed"}, {"state": "the surface after the step", "is": "a minimum", "lengths_Å": {"Ti79–Br109": 3.93}, "bonded_neighbours_Å": {"Ti79": "N101 1.99, N66 2.03, N104 2.10, N102 2.10, Br107 2.86", "Ti80": "N94 1.99, N67 2.03, N102 2.10, N93 2.11, Br107 2.87", "Ti84": "N97 2.00, N71 2.03, N93 2.11, N96 2.11, Br107 2.85", "Br109": "Ti91 2.49"}, "bader_charges_e": {"Ti79": 1.75, "Ti80": 1.74, "Ti84": 1.73, "Br109": -0.64}, "work_function_eV": 4.59, "dipole_e_Å": -1.32, "other_bonds_since_the_reactants": "Ti79–Br107, Ti80–Br107, Ti84–Br107 and Ti91–Br109 formed"}, {"state": "the leaving gas", "is": "a molecule of NH₃", "lengths_Å": {"N92–H110": 1.01}, "stiff_vibrations_per_cm": [1669, 1669, 3474, 3591, 3592], "bonded_neighbours_Å": {"N92": "H106 1.01, H110 1.01, H108 1.01", "H110": "N92 1.01"}, "bader_charges_e": {"N92": -1.05, "H110": 0.35}, "homo_lumo_gap_eV": {"r²SCAN+rVV10": 6.23}}]}, "structures": {"about": "Positions in Å of the reacting groups and the atoms that hold them, with the vacuum along +z. The minima and saddles are r²SCAN+rVV10's. The slab is periodic in its plane, so two bonded atoms may be printed a cell apart.", "the path's start": "N66 9.11 8.28 10.27; N67 10.77 10.76 10.27; N71 13.24 9.11 10.27; Ti79 8.93 8.25 12.35; Ti80 10.80 10.83 12.35; Ti84 13.31 9.16 12.35; N92 11.80 9.60 13.80; N93 12.90 11.28 12.28; N94 10.39 12.82 12.35; N96 13.65 7.07 12.37; N97 15.31 9.54 12.38; N101 7.01 7.86 12.33; N102 8.74 10.32 12.33; N104 9.52 6.23 12.38; Br105 8.34 12.09 15.04; H106 11.36 8.86 14.34; Br107 11.67 6.36 14.97; H108 12.21 10.25 14.48; Br109 8.68 8.65 15.09; H110 8.52 10.28 15.05", "the saddle": "N66 9.11 8.28 10.26; N67 10.77 10.76 10.27; N71 13.25 9.11 10.27; Ti79 8.94 8.24 12.32; Ti80 10.80 10.82 12.34; Ti84 13.31 9.18 12.34; N92 11.76 9.58 13.91; N93 12.89 11.26 12.30; N94 10.39 12.82 12.33; N96 13.65 7.07 12.36; N97 15.31 9.54 12.38; N101 7.01 7.86 12.35; N102 8.73 10.33 12.34; N104 9.53 6.22 12.38; Br105 8.30 12.50 14.95; H106 11.69 8.67 14.38; Br107 11.80 6.35 14.96; H108 12.23 10.20 14.57; Br109 8.89 8.61 15.09; H110 10.13 9.35 14.68", "the path's end": "N66 9.12 8.29 10.28; N67 10.77 10.77 10.27; N71 13.25 9.11 10.27; Ti79 8.92 8.24 12.47; Ti80 10.73 10.95 12.40; Ti84 13.37 9.10 12.33; N92 10.68 10.90 14.60; N93 12.82 11.16 12.40; N94 10.35 12.87 12.35; N96 13.73 7.01 12.27; N97 15.32 9.52 12.38; N101 7.01 7.86 12.28; N102 8.71 10.35 12.37; N104 9.55 6.24 12.38; Br105 7.95 12.74 14.95; H106 10.13 10.10 14.92; Br107 12.13 8.08 14.46; H108 11.58 10.84 15.05; Br109 8.54 8.22 14.98; H110 10.18 11.73 14.94"}, "notes_on_the_results": {"doubts": ["One of the potential's lowest adsorbed complexes reacted as DFT relaxed it, by this step or another, so there may be a way with no barrier."]}, "run_times": ["search for the lowest product with the learned potential PET-MAD and D3(BJ), 3 runs (106 to 110 atoms): 246 to 406 s each on 16 vCPUs (AMD EPYC).", "r²SCAN+rVV10 relaxation, with the learned potential PET-MAD choosing the steps, 17 runs (104 to 110 atoms): 97 to 1,359 s each on 16 vCPUs (AMD EPYC, Intel Xeon, Intel Xeon 6975P-C).", "r²SCAN+rVV10 single point, with a search for lower electronic states, 20 runs (104 to 110 atoms): 535 to 1,800 s each on 16 vCPUs (AMD EPYC, Intel Xeon).", "r²SCAN+rVV10 relaxation of a molecule in the DFT code, with the learned potential PET-MAD choosing the steps, 3 runs (2 to 4 atoms): 11 to 32 s each on 8 vCPUs (AMD EPYC, Intel Xeon).", "r²SCAN+rVV10 single point of a molecule in the DFT code, with a search for lower electronic states, 3 runs (2 to 4 atoms): 13 to 46 s each on 8 vCPUs (AMD EPYC, Intel Xeon).", "relaxations with the learned potential PET-MAD and D3(BJ), 2 runs (106 to 108 atoms): 124 to 157 s each on 8 vCPUs (AMD EPYC, Intel Xeon).", "search for the step's paths with the learned potential PET-MAD and D3(BJ) (110 atoms): 3,032 s on 16 vCPUs (Intel Xeon).", "starts for a second search with the learned potential PET-MAD and D3(BJ) (110 atoms): 190 s on 8 vCPUs (Intel Xeon).", "searches for saddles and their ends with a learned potential, and not DFT (110 atoms): 75 s on one shared H100.", "r²SCAN+rVV10 search for saddles and their ends in the DFT code, with the learned potential PET-MAD choosing the steps (110 atoms): 2,760 s on 16 vCPUs (Intel Xeon).", "first guesses at the step's saddles with the learned potential PET-MAD and D3(BJ) (110 atoms): 343 s on 16 vCPUs (AMD EPYC).", "relaxations with a learned potential, and not DFT (106 atoms): 20 s on one shared H100.", "checks of the proposed structures with the learned potential PET-MAD and D3(BJ) (110 atoms): 43 s on 8 vCPUs (AMD EPYC).", "rev-vdW-DF2 single point, with a search for lower electronic states, 2 runs (106 to 108 atoms): 482 to 1,019 s each on 16 vCPUs (AMD EPYC, Intel Xeon).", "RPBE single point, with a search for lower electronic states, 2 runs (106 to 108 atoms): 383 to 1,190 s each on 16 vCPUs (AMD EPYC, Intel Xeon).", "rev-vdW-DF2 single point of a molecule in the DFT code, with a search for lower electronic states, 2 runs (2 to 4 atoms): 11 to 12 s each on 8 vCPUs (AMD EPYC).", "RPBE single point of a molecule in the DFT code, with a search for lower electronic states, 2 runs (2 to 4 atoms): 6 to 9 s each on 8 vCPUs (AMD EPYC).", "rev-vdW-DF2 single points on 4 structures in the DFT code, with a search for lower electronic states (110 atoms): 2,782 s on 16 vCPUs (Intel Xeon).", "RPBE single points on 4 structures in the DFT code, with a search for lower electronic states (110 atoms): 2,065 s on 16 vCPUs (Intel Xeon).", "r²SCAN+rVV10 force constants by finite differences in the DFT code, 5 runs (106 to 110 atoms): 3,180 to 8,269 s each on 16 vCPUs (AMD EPYC, Intel Xeon).", "r²SCAN+rVV10 force constants by finite differences in the DFT code, 2 runs (2 to 4 atoms): 19 to 50 s each on 8 vCPUs (AMD EPYC)."]}